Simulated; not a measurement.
{"formula": "Ca2La3Ru", "space_group": "Immm", "property": "electric field gradients and quadrupole couplings", "method": {"name": "r²SCAN", "program": "dft", "known_error": "In our tests on 74 crystals, 83 quadrupole couplings of various elements lay typically 10% from the measured ones, and within 25% four times in five, though small ones can be far off."}, "notes": ["The gradients are for atoms at rest. Vzz is the tensor's principal value of largest size. A coupling is the size of eQVzz/h, for the isotope's tabulated quadrupole moment Q (Stone, IAEA, INDC(NDS)-0833, 2021). A site's number counts its element's sites in the structure's order."], "caution": "Some of these results are doubtful; see the notes after them.", "structure": {"cell": {"a": 4.063, "b": 5.646, "c": 19.937}, "sites": [["Ca", "4i", 0, 0, 0.2008], ["La", "2a", 0, 0, 0], ["La", "4i", 0, 0, 0.4026], ["Ru", "2d", 0.5, 0, 0.5]], "relaxed_in": "r²SCAN", "starting_structure": "a calculated one from the Alexandria database"}, "values": {"sites": {"Ca": {"Vzz_1e21_V_per_m2": -0.89, "asymmetry": 0.14, "isotope": "43Ca", "quadrupole_coupling_size_MHz": 0.877, "highest_NQR_line_MHz": 0.188}, "La1": {"Vzz_1e21_V_per_m2": 3.07, "asymmetry": 0.14, "Vzz_axis": "along a", "isotope": "139La", "quadrupole_coupling_size_MHz": 15.3, "highest_NQR_line_MHz": 3.27}, "La2": {"Vzz_1e21_V_per_m2": 2.29, "asymmetry": 0.24, "Vzz_axis": "along c", "isotope": "139La", "quadrupole_coupling_size_MHz": 11.4, "highest_NQR_line_MHz": 2.43}, "Ru": {"Vzz_1e21_V_per_m2": 1.31, "asymmetry": 0.0, "isotope": "101Ru", "quadrupole_coupling_size_MHz": 14.6, "highest_NQR_line_MHz": 4.37}}}, "ground_state": {"method": "r²SCAN", "program": "dft", "energy_above_hull_meV_per_atom": 46, "magnetic_order": "none"}, "notes_on_the_results": {"notes": ["At Ca and Ru, a coarser mesh of k-points may change the gradient by up to a quarter, or by 0.04 × 10²¹ V/m² where it is small."]}, "run_times": {"this_property": ["r²SCAN single point with electric field gradients, 2 runs (6 atoms): 11 s (972 k-points) and 17 s (1,875 k-points) on 16 vCPUs (AMD EPYC)."]}}